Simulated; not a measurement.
{"formula": "C21H12Cl2N2O3", "space_group": "P-1", "property": "electric field gradients and quadrupole couplings", "method": {"name": "r²SCAN+rVV10", "program": "dft", "known_error": "In our tests on 74 crystals, 83 quadrupole couplings of various elements lay typically 10% from the measured ones, and within 25% four times in five, though small ones can be far off."}, "notes": ["The gradients are for atoms at rest. Vzz is the tensor's principal value of largest size. A coupling is the size of eQVzz/h, for the isotope's tabulated quadrupole moment Q (Stone, IAEA, INDC(NDS)-0833, 2021). A site's number counts its element's sites in the structure's order.", "Our tests had no ²H, and no ¹⁴N in a molecule. Where water or a CH₃, NH₃ or NH₄ group turns, a measured coupling is an average, and can be far smaller.", "The remaining notes are on the crystal's structure and ground state.", "In a crystal of molecules, the gap in r²SCAN+rVV10 was typically 35 to 45% narrower than by G₀W₀ in our tests."], "caution": "Some of these results are doubtful; see the notes after them.", "structure": {"cell": {"a": 7.217, "b": 8.774, "c": 14.608, "alpha": 74.91, "beta": 78.2, "gamma": 70.55}, "sites": [["C", "2i", -0.0069, 0.0926, 0.3025], ["C", "2i", 0.0136, 0.5755, 0.7531], ["C", "2i", 0.0749, 0.3155, 0.1827], ["C", "2i", 0.0904, 0.8031, 0.6329], ["C", "2i", 0.0781, 0.149, 0.212], ["C", "2i", 0.0933, 0.6397, 0.6608], ["C", "2i", 0.1746, 0.3788, 0.0898], ["C", "2i", 0.1966, 0.1706, 0.9895], ["C", "2i", 0.2679, 0.2741, 0.0198], ["C", "2i", 0.3085, 0.0065, 0.8652], ["C", "2i", 0.35, 0.2976, 0.3954], ["C", "2i", 0.3839, 0.0048, 0.4159], ["C", "2i", 0.38, 0.4421, 0.3408], ["C", "2i", 0.4269, -0.0041, 0.7713], ["C", "2i", 0.4174, 0.152, 0.3587], ["C", "2i", 0.4533, 0.695, 0.7909], ["C", "2i", 0.4442, 0.8621, 0.3819], ["C", "2i", 0.4518, 0.2711, 0.9609], ["C", "2i", 0.4637, 0.1372, 0.7123], ["C", "2i", 0.4828, 0.846, 0.7366], ["C", "2i", 0.4795, 0.4444, 0.2473], ["H", "2i", 0.0622, 0.595, 0.1586], ["H", "2i", 0.061, 0.1368, 0.0109], ["H", "2i", 0.1496, 0.8489, 0.5606], ["H", "2i", 0.1514, 0.0634, 0.1651], ["H", "2i", 0.2707, 0.2916, 0.4673], ["H", "2i", 0.3111, 0.0085, 0.4883], ["H", "2i", 0.3249, 0.5547, 0.3683], ["H", "2i", 0.3763, 0.6888, 0.8629], ["H", "2i", 0.4134, 0.2507, 0.7381], ["H", "2i", 0.4213, 0.7488, 0.427], ["H", "2i", 0.4436, 0.6662, 0.0366], ["H", "2i", 0.4983, 0.4409, 0.7956], ["O", "2i", 0.0195, 0.4174, 0.7769], ["O", "2i", 0.1871, 0.933, 0.9018], ["O", "2i", 0.1886, 0.5221, 0.0691], ["N", "2i", 0.3316, 0.1155, 0.9167], ["N", "2i", 0.4919, 0.1735, 0.9], ["Cl", "2i", -0.0074, 0.8881, 0.3382], ["Cl", "2i", 0.1909, 0.5121, 0.5798]], "relaxed_in": "r²SCAN+rVV10", "starting_structure": "a measured one from the Crystallography Open Database"}, "values": {"sites": {"C1": {"Vzz_1e21_V_per_m2": -3.01, "asymmetry": 1.0}, "C2": {"Vzz_1e21_V_per_m2": -2.86, "asymmetry": 0.34}, "C3": {"Vzz_1e21_V_per_m2": 1.12, "asymmetry": 0.61}, "C4": {"Vzz_1e21_V_per_m2": 2.52, "asymmetry": 0.1}, "C5": {"Vzz_1e21_V_per_m2": 2.9, "asymmetry": 0.25}, "C6": {"Vzz_1e21_V_per_m2": 3.17, "asymmetry": 0.77}, "C7": {"Vzz_1e21_V_per_m2": 4.38, "asymmetry": 0.28}, "C8": {"Vzz_1e21_V_per_m2": -3.08, "asymmetry": 0.34}, "C9": {"Vzz_1e21_V_per_m2": 1.12, "asymmetry": 0.32}, "C10": {"Vzz_1e21_V_per_m2": -3.44, "asymmetry": 0.91}, "C11": {"Vzz_1e21_V_per_m2": 2.87, "asymmetry": 0.35}, "C12": {"Vzz_1e21_V_per_m2": 3.37, "asymmetry": 0.27}, "C13": {"Vzz_1e21_V_per_m2": 3.09, "asymmetry": 0.16}, "C14": {"Vzz_1e21_V_per_m2": -1.59, "asymmetry": 0.84}, "C15": {"Vzz_1e21_V_per_m2": 2.78, "asymmetry": 0.14}, "C16": {"Vzz_1e21_V_per_m2": 2.86, "asymmetry": 0.29}, "C17": {"Vzz_1e21_V_per_m2": 2.77, "asymmetry": 0.19}, "C18": {"Vzz_1e21_V_per_m2": 2.32, "asymmetry": 0.79}, "C19": {"Vzz_1e21_V_per_m2": 3.6, "asymmetry": 0.11}, "C20": {"Vzz_1e21_V_per_m2": 2.69, "asymmetry": 0.27}, "C21": {"Vzz_1e21_V_per_m2": 3.23, "asymmetry": 0.09}, "H1": {"Vzz_1e21_V_per_m2": 2.53, "asymmetry": 0.2, "isotope": "2H", "quadrupole_coupling_size_MHz": 0.175, "highest_NQR_line_MHz": 0.139}, "H2": {"Vzz_1e21_V_per_m2": 2.75, "asymmetry": 0.06, "isotope": "2H", "quadrupole_coupling_size_MHz": 0.19, "highest_NQR_line_MHz": 0.146}, "H3": {"Vzz_1e21_V_per_m2": 2.9, "asymmetry": 0.07, "isotope": "2H", "quadrupole_coupling_size_MHz": 0.201, "highest_NQR_line_MHz": 0.154}, "H4": {"Vzz_1e21_V_per_m2": 2.83, "asymmetry": 0.08, "isotope": "2H", "quadrupole_coupling_size_MHz": 0.196, "highest_NQR_line_MHz": 0.151}, "H5": {"Vzz_1e21_V_per_m2": 2.86, "asymmetry": 0.08, "isotope": "2H", "quadrupole_coupling_size_MHz": 0.197, "highest_NQR_line_MHz": 0.152}, "H6": {"Vzz_1e21_V_per_m2": 2.84, "asymmetry": 0.07, "isotope": "2H", "quadrupole_coupling_size_MHz": 0.196, "highest_NQR_line_MHz": 0.15}, "H7": {"Vzz_1e21_V_per_m2": 2.89, "asymmetry": 0.06, "isotope": "2H", "quadrupole_coupling_size_MHz": 0.2, "highest_NQR_line_MHz": 0.153}, "H8": {"Vzz_1e21_V_per_m2": 2.86, "asymmetry": 0.06, "isotope": "2H", "quadrupole_coupling_size_MHz": 0.198, "highest_NQR_line_MHz": 0.152}, "H9": {"Vzz_1e21_V_per_m2": 2.9, "asymmetry": 0.08, "isotope": "2H", "quadrupole_coupling_size_MHz": 0.201, "highest_NQR_line_MHz": 0.154}, "H10": {"Vzz_1e21_V_per_m2": 2.87, "asymmetry": 0.07, "isotope": "2H", "quadrupole_coupling_size_MHz": 0.198, "highest_NQR_line_MHz": 0.152}, "H11": {"Vzz_1e21_V_per_m2": 2.8, "asymmetry": 0.07, "isotope": "2H", "quadrupole_coupling_size_MHz": 0.193, "highest_NQR_line_MHz": 0.148}, "H12": {"Vzz_1e21_V_per_m2": 2.87, "asymmetry": 0.06, "isotope": "2H", "quadrupole_coupling_size_MHz": 0.198, "highest_NQR_line_MHz": 0.151}, "O1": {"Vzz_1e21_V_per_m2": 13.6, "asymmetry": 0.44, "isotope": "17O", "quadrupole_coupling_size_MHz": 8.39, "highest_NQR_line_MHz": 2.43}, "O2": {"Vzz_1e21_V_per_m2": -16.5, "asymmetry": 0.08, "isotope": "17O", "quadrupole_coupling_size_MHz": 10.2, "highest_NQR_line_MHz": 3.05}, "O3": {"Vzz_1e21_V_per_m2": -15.5, "asymmetry": 0.08, "isotope": "17O", "quadrupole_coupling_size_MHz": 9.57, "highest_NQR_line_MHz": 2.87}, "N1": {"Vzz_1e21_V_per_m2": -5.96, "asymmetry": 0.59, "isotope": "14N", "quadrupole_coupling_size_MHz": 2.94, "highest_NQR_line_MHz": 2.64}, "N2": {"Vzz_1e21_V_per_m2": -9.42, "asymmetry": 0.78, "isotope": "14N", "quadrupole_coupling_size_MHz": 4.65, "highest_NQR_line_MHz": 4.39}, "Cl1": {"Vzz_1e21_V_per_m2": 35.9, "asymmetry": 0.06, "Vzz_axis": "towards a neighbouring C", "isotope": "35Cl", "quadrupole_coupling_size_MHz": 71.0, "highest_NQR_line_MHz": 35.5}, "Cl2": {"Vzz_1e21_V_per_m2": 36.0, "asymmetry": 0.12, "Vzz_axis": "towards a neighbouring C", "isotope": "35Cl", "quadrupole_coupling_size_MHz": 71.0, "highest_NQR_line_MHz": 35.6}}}, "ground_state": {"method": "r²SCAN+rVV10", "program": "dft", "energy_above_hull_meV_per_atom": 315, "magnetic_order": "none"}, "notes_on_the_results": {"notes": ["By Löwdin's projections, Cl1's p orbital along the axis of Vzz holds 1.26 electrons, and the two across it 1.94 each on average; Cl2's p orbital along the axis of Vzz holds 1.26 electrons, and the two across it 1.94 each on average. These counts move charge from anions to cations, so they compare only between sites with like neighbours, and to about 0.03 electron. In our tests such counts followed large changes of a gradient, but not always those of about 10%.", "Where the asymmetry is near 1, Vzz's sign and axis say little."]}, "run_times": {"this_property": ["r²SCAN+rVV10 single point with electric field gradients (80 atoms, 48 k-points): 39 s on 16 vCPUs (Intel Xeon).", "r²SCAN+rVV10 single point (80 atoms, 48 k-points): 1.9 min on 16 vCPUs (Intel Xeon).", "Together these used 41 vCPU-minutes."]}}